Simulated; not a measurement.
{"formula": "MnPF", "space_group": "P-1", "property": "altermagnetism and spin splitting", "method": {"name": "r²SCAN", "program": "dft", "known_error": "Its classing of a given order agreed with a second analysis for all 137 antiferromagnets in our tests, so it is as sure as the calculated order and structure."}, "notes": ["These values belong to the calculated collinear order, which may well not be the real one, and another order would have others.", "The remaining notes are on the crystal's structure and ground state.", "r²SCAN can choose the wrong magnetic order, or give one to a crystal that really has none."], "caution": "The crystal's structure or ground state is in some doubt; see the notes after the results.", "structure": {"cell": {"a": 3.79, "b": 4.452, "c": 6.075, "alpha": 101.01, "beta": 99.12, "gamma": 103.18}, "sites": [["Mn", "2i", 0.1751, 0.4382, 0.257], ["P", "2i", 0.2696, 0.9274, 0.0821], ["F", "2i", 0.2434, 0.3949, 0.6047]], "relaxed_in": "r²SCAN", "starting_structure": "a calculated one from the Alexandria database"}, "values": {"is_altermagnet": false, "largest_spin_moment_within_a_sphere_μB": 3.84}, "ground_state": {"method": "r²SCAN", "program": "dft", "energy_above_hull_meV_per_atom": 202, "magnetic_order": "antiferromagnetic"}, "notes_on_the_results": {"notes": ["In the calculated order, spins are opposed in all of the Mn–Mn pairs at 3.39 Å and in all at 3.43 Å. The real crystal's pattern can be another.", "It isn't an altermagnet, since an inversion takes one spin's atoms to the other's, which makes the two spins' bands the same at every k-point. None of the orders that were searched is one.", "The remaining notes are on the crystal's structure and ground state.", "Without a U, the gap in r²SCAN of a compound with moments on an open d shell can be several times too narrow."]}}